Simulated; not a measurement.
{"material": "amorphous Ge₃₁As₂₂S₂₆Se₂₁", "nominal_atomic_percent": {"As": 22.0, "Ge": 31.0, "S": 26.0, "Se": 21.0}, "how_its_cells_were_made": "A learned potential (a NEP) cooled 6 melts of about 100 atoms (starting temperature 1200 K) at 0.7 K/ps, under 0.3 GPa, and another, PET-MAD, annealed them. VASP, in r²SCAN+rVV10 without spin, then relaxed each glass's atoms and volume at 0 K. The melts were cooled under a load, which was chosen to bring six trial glasses near their measured densities. So fast a quench leaves more disorder than a real glass has, and the composition may really crystallise or unmix.", "cells": 6, "density": {"method": "The volume that VASP's r²SCAN+rVV10 gave after the learned potential's quench.", "known_error": "It was about 4% under the measured density in 32 chalcogenide glasses and films.", "g_per_cm3": 4.04}, "thermal_conductivity": {"method": "Calculated by the harmonic theory of Allen and Feldman, in r²SCAN+rVV10 without spin, by our plane-wave PAW DFT code. That relaxed each cell's atoms again at its volume, to 0.003 eV/Å, and found its force constants by perturbation theory, at 300 eV and Γ. They were interpolated to 4×4×4 wavevectors, with the long-ranged forces of the Born charges. Those forces are left out in cell 3, where the filled and empty levels at that k-point, which may be a defect's, lie within 0.5 eV, and the levels there are smeared by 0.05 eV. A mode's diffusivity sums its couplings to the others by the heat flux, and we gave that sum's delta function a Gaussian's standard deviation of 0.5 to 0.52 meV, which is four spacings of the lower half of the modes. The modes have Bose–Einstein statistics, and the structure is frozen at every temperature. Anharmonicity, the long free paths of sound waves, any electrons' heat and a film's interfaces are left out.", "known_error": "It usually reads low, and it failed its check on changes. For about 35 chalcogenide glasses and films at room temperature, it gave a median of about 0.75 of the measured value, and 0.6 to 1.15 for eight in ten. Most bulk selenides read about 0.7, as did Ge₂Sb₂Te₅, the best-measured film, while one laboratory's films and two Te-rich glasses mostly read high. It followed the changes among bulk Ge–Ga–Se glasses, but among like tellurides it did worse than assuming none. Other temperatures are unchecked, and many such glasses soften or crystallise below 600 K.", "numerical_tests": "In tests on about ten chalcogenide cells, another k-point moved the value at 300 K by up to 4%, and the recommended 500 eV by about 1% at most. Leaving out the Born charges' forces lowered it by 2 to 6%. VASP's force constants, with our own sum, gave 7% more in one cell. Twice the atoms moved GeSe₂'s by −1 ± 3%.", "at_300_k_w_per_m_k": 0.188, "its_standard_error_over_the_cells": 0.004, "by_cell_at_300_k_w_per_m_k": {"1": 0.194, "2": 0.192, "3": 0.178, "4": 0.179, "5": 0.201, "6": 0.18}, "thermal_diffusivity_at_300_k_mm2_per_s": 0.129, "by_temperature_w_per_m_k": {"100 K": 0.163, "150 K": 0.176, "200 K": 0.182, "250 K": 0.186, "300 K": 0.188, "400 K": 0.19, "500 K": 0.19, "600 K": 0.191}}, "minimum_thermal_conductivity": {"method": "Cahill and Pohl's formula, for comparison, with the speeds of sound from Voigt's averages of VASP's r²SCAN+rVV10 elastic constants. For those a learned potential proposed how the ions follow a strain.", "known_error": "It reads high. For about 35 chalcogenides, the value at 300 K was a median 1.3 times the measured one, and 1.1 to 2.1 for eight in ten. Such cells' Young's moduli average about 14% under the measured ones, so the speeds are probably a little low.", "longitudinal_and_transverse_speeds_km_per_s": [2.87, 1.6], "at_300_k_w_per_m_k": 0.37, "at_high_temperature_w_per_m_k": 0.38}, "thermodynamics": {"method": "Our harmonic sums over the same r²SCAN+rVV10 modes of our DFT code, at constant volume.", "known_error": "They weren't checked against measurements. They leave out anharmonicity, expansion, the glass transition and the configurational entropy.", "heat_capacity_j_per_g_k": {"100 K": 0.238, "150 K": 0.298, "200 K": 0.331, "250 K": 0.349, "300 K": 0.361, "400 K": 0.373, "500 K": 0.379, "600 K": 0.382}, "vibrational_entropy_at_300_k_j_per_k_and_mole_of_atoms": 35.5, "zero_point_energy_mev_per_atom": 33.2}, "vibrations": {"method": "Our sums over the same harmonic r²SCAN+rVV10 modes and Allen–Feldman diffusivities of our DFT code, with the cells pooled. A participation ratio is 1 where all atoms share a mode's energy equally.", "known_error": "They weren't checked against measurements. In four cells of various glasses, VASP's wavenumbers agreed within about 5 cm⁻¹ (root mean square). So small a cell describes the lowest band poorly, and overstates a localised mode's participation ratio.", "columns": ["per cent of the modes", "their mean diffusivity in mm²/s", "per cent of the conductivity at 300 K", "their mean participation ratio at Γ", "per cent of the infrared intensity at Γ, by the Born charges of cells 1, 2, 4, 5 and 6"], "by_wavenumber_per_cm": {"0 to 50": [9.9, 0.401, 33.3, 0.42, 0.8], "50 to 100": [20.8, 0.22, 38.1, 0.45, 3.9], "100 to 150": [17.9, 0.116, 17.0, 0.38, 8.0], "150 to 200": [9.5, 0.048, 3.6, 0.19, 7.6], "200 to 250": [15.2, 0.026, 3.1, 0.15, 14.8], "250 to 300": [10.7, 0.031, 2.5, 0.13, 16.7], "300 to 350": [6.5, 0.027, 1.2, 0.07, 22.1], "350 to 400": [7.3, 0.022, 1.1, 0.06, 20.2], "400 to 450": [2.1, 0.013, 0.2, 0.04, 6.1]}}, "dielectric_response": {"method": "Perturbation theory in r²SCAN+rVV10 by our DFT code, on one shifted k-point, with the ions' part from the harmonic modes at Γ. One soft mode can dominate that part in a cell, so these are medians over cells 1, 2, 4, 5 and 6.", "known_error": "These weren't checked against measurements, and defect levels in a quenched cell's gap can inflate them. In 99 chalcogenide cells the electronic constant was a median 6% above that of a method in VASP, and the static one 9%. In cells 1 and 5, the program warned that the k-points may be too few for this response.", "electronic_dielectric_constant": 8.54, "static_dielectric_constant": 12.8, "mean_born_charges_e": {"As": 0.23, "Ge": 2.29, "S": -1.86, "Se": -1.41}}, "run_times": ["r²SCAN+rVV10 relaxation, perturbation theory with a field and Allen–Feldman sums in our DFT code, 5 runs (100 atoms): 672 to 846 s each on 16 vCPUs (AMD EPYC).", "r²SCAN+rVV10 relaxation, perturbation theory and Allen–Feldman sums in our DFT code (100 atoms): 812 s on 16 vCPUs (AMD EPYC)."]}